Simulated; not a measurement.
{"formula": "URu2Si2", "space_group": "I4/mmm", "property": "relaxed structure and ground state", "method": {"name": "r²SCAN+rVV10", "program": "dft", "spin_orbit_shift_from": {"band gap": "r²SCAN+rVV10+SOC", "formation energy": "r²SCAN+rVV10+SOC"}, "in_general": "The crystal is relaxed with density functional theory in a plane-wave PAW code, using r²SCAN+rVV10, with spin. That is r²SCAN, a meta-GGA functional, with the nonlocal rVV10 term for dispersion forces. DFT starts from a learned potential's guess (PET-MAD or PET-OMat) where that lies near the starting structure, and from the starting structure too where the guess goes far. A few collinear magnetic orders are tried wherever a moment survives, and the relaxation keeps the starting symmetry unless such an order lowers it. All this is at 0 K, for perfectly ordered crystals, without zero-point energy, spin–orbit coupling or a Hubbard U.", "caveats": ["The moments on uranium are the spins alone, without the orbital moment, which opposes the spin and is usually as large or larger. The real moments on uranium, and their order, may be quite different, and in many such metals they vanish.", "DFT can miss strong correlation in the 5f bands of uranium, so the real states at the Fermi level may be quite different.", "In our tests, r²SCAN's volumes for metals with moments on uranium ran from 4% too small to 7% too large."]}, "notes": ["A partly filled 5f shell has several states in r²SCAN, and a calculation can end in one that is up to 0.1 eV per atom above the lowest, with another gap and another ranking of the magnetic orders. In our tests, r²SCAN's volumes for metals with moments on uranium ran from 4% too small to 7% too large.", "The moments on uranium are the spins alone, without the orbital moment, which opposes the spin and is usually as large or larger. The real moments on uranium, and their order, may be quite different, and in many such metals they vanish.", "Uranium has no stable isotope, so this crystal is radioactive."], "caution": "Some of these results are doubtful; see the notes after them.", "values": {"volume_Å3_per_atom": 16.42, "density_g_per_cm3": 10.04, "formation_energy_eV_per_atom": -0.805, "cohesive_energy_eV_per_atom": 6.61, "band_gap_eV": 0.0, "formation_energy_with_spin_orbit_eV_per_atom": -0.814, "band_gap_with_spin_orbit_eV": 0.0, "magnetic_order": "ferromagnetic", "net_spin_moment_μB_per_formula_unit": 2.29, "largest_atomic_spin_moment_μB": 2.23}, "structure": {"cell": {"a": 4.153, "c": 9.52}, "sites": [["U", "2a", 0, 0, 0], ["Ru", "4d", 0, 0.5, 0.25], ["Si", "4e", 0, 0, 0.3708]], "relaxed_in": "r²SCAN+rVV10", "starting_structure": "a measured one from the Crystallography Open Database", "before_relaxation": {"space_group": "I4/mmm", "cell": {"a": 4.13, "c": 9.6}, "sites": [["U", "2a", 0, 0, 0], ["Ru", "4d", 0, 0.5, 0.25], ["Si", "4e", 0, 0, 0.371]]}}, "measured": ["Measured at an unlisted temperature: a = 4.130 Å and c = 9.600 Å (Burlet et al., Journal of Magnetism and Magnetic Materials 108, 202, 1992; COD 1539916). The relaxed volume is 0.3% larger. In the measured cell, the relaxed fractional coordinates put every atom within 0.01 Å of its measured place."], "notes_on_the_results": {"notes": ["Relaxed URu₂Si₂: space group I4/mmm, 5 atoms in the primitive cell, 16.42 Å³ per atom, 10.04 g/cm³", "Neighbours: U has 8 Ru at 3.16 Å and 8 Si at 3.18 Å [2 more Si at 3.53 Å]. Ru has 4 Si at 2.37 Å, 4 Ru at 2.94 Å and 4 U at 3.16 Å. Si has 4 Ru at 2.37 Å, 1 Si at 2.46 Å and 4 U at 3.18 Å [1 more U at 3.53 Å].", "Formation energy: −0.805 eV per atom, from α-U (space group Cmcm), hcp Ru (space group P6_3/mmc) and Si (space group Fd-3m).", "Magnetism: undecided, since the lowest states are too close to rank with confidence. One has opposed spins and no net moment, and the results here are for another, which is ferromagnetic, with a net moment of 2.29 μB per formula unit (μ₀M = 0.325 T). The moments within atomic spheres, whose radii are about 0.4 of each atom's shortest bond and so grow with it, are U 2.23, Ru −0.12 μB.", "This is the lowest state found from seven collinear starts. On the structure relaxed from parallel spins, rougher runs with fewer k-points give the states these energies in meV per U, by the share of U–U pairs that are opposed: parallel, 0; half at 4.15 Å, 1/4 at 5.59 Å and half at 5.87 Å, +0.9; all at 4.15 Å, half at 5.59 Å and none at 5.87 Å, +1.2; half at 4.15 Å, half at 5.59 Å and all at 5.87 Å, +13.1. With each relaxed and with the full k-points, the best other state lies 0.6 meV per U higher. The list leaves out further states, from +19.8 up.", "Band gap (r²SCAN+rVV10): none, so it is a metal. The density of states at the Fermi level, averaged over about 0.1 eV, is 0.50 per eV per atom. Its spin polarisation is 6%, in favour of the majority spin. DFT can miss strong correlation in the 5f bands of uranium, so the real states at the Fermi level may be quite different.", "In r²SCAN+rVV10 it is a metal with spin–orbit coupling and without it. The coupling raises the density of states at the Fermi level by 0.08 per eV per atom, to 0.58.", "Spin moments in μB with the coupling (and without it, on the same k-mesh), started from the ground state's own along c: U 2.04 (2.22), net 2.07 (2.26) per formula unit. Orbital moments aren't counted.", "In r²SCAN+rVV10 the coupling lowers the formation energy by 0.009 eV per atom, to −0.814."]}, "run_times": {"this_calculation": ["r²SCAN+rVV10 single point, 8 runs: from 12 s (5 atoms, 400 k-points, light settings) to 57 s (5 atoms, 1,152 k-points, spin-polarised) on 4 vCPUs, summing to 3.8 min.", "r²SCAN+rVV10 single point, 6 runs (spin-polarised): from 19 s (10 atoms, 216 k-points, light settings) to 83 s (20 atoms, 108 k-points, light settings) on 16 vCPUs, summing to 3.9 min.", "r²SCAN+rVV10 relaxation, 3 runs (spin-polarised): from 35 s (10 atoms, 240 k-points, 4 steps) to 1.9 min (20 atoms, 120 k-points, 5 steps) on 16 vCPUs (AMD EPYC), summing to 4.3 min.", "r²SCAN+rVV10 single point with band energies (5 atoms, 1,152 k-points, bands at 284 k-points, spin-polarised): 17 s on 16 vCPUs (AMD EPYC).", "r²SCAN+rVV10 single point with density of states (5 atoms, 243 k-points, 1,944-point k-mesh for the density of states, spin-polarised): 11 s on 16 vCPUs (Intel Xeon).", "r²SCAN+rVV10+SOC single point with density of states (5 atoms, 243 k-points, 1,944-point k-mesh for the density of states): 52 s on 16 vCPUs (Intel Xeon).", "Together these used 2.8 vCPU-hours."]}}